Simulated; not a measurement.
{"formula": "RbNbO(AsO4)Cl", "space_group": "P4/nmm", "property": "relaxed structure and formation energy", "method": {"name": "r²SCAN", "program": "dft", "known_error": "On oxides and halides in our tests, it missed measured formation enthalpies by 0.07 eV per atom and volumes by 1% on average. Its competing phases and elements may have used any of our builds. Put on one zero, their energies agreed within 0.13 meV per atom in nine of ten, but about one magnetic run in fifty ended in another state."}, "notes": ["A learned potential took the relaxation's first steps, and DFT finished it. No distortion of lower symmetry was looked for, except any that an order of spins or orbitals brings, so the crystal may be unstable against one.", "The hull is built from a list of measured and predicted phases of these elements, in the same method. Most of those were relaxed by a learned potential and then loosely by DFT, which in a few left the potential's cell as it was.", "In our tests the cohesive energies of 22 transition metals missed by 0.4 eV per atom on average, and a compound carries its elements' errors in proportion.", "A label such as O1 counts that element's sites, in the structure's order.", "Our list of phases has no other structure of this formula, so none was compared.", "In a wide-gap oxide of Ti, V, Nb, Ta, Mo or W, the gap in r²SCAN is typically 0 to 15% below the measured edge of absorption, by our tests."], "structure": {"origin_choice": 2, "cell": {"a": 6.685, "c": 7.773}, "sites": [["Rb", "2a", 0.75, 0.25, 0], ["Nb", "2c", 0.25, 0.25, 0.4003], ["As", "2b", 0.75, 0.25, 0.5], ["O", "2c", 0.25, 0.25, 0.6199], ["O", "8i", 0.25, 0.5523, 0.3658], ["Cl", "2c", 0.25, 0.25, 0.0556]], "relaxed_in": "r²SCAN", "before_relaxation": {"source": "a calculated one from the Materials Project", "space_group": "P4/nmm", "origin_choice": 2, "cell": {"a": 6.784, "c": 7.886}, "sites": [["Rb", "2a", 0.75, 0.25, 0], ["Nb", "2c", 0.25, 0.25, 0.399], ["As", "2b", 0.75, 0.25, 0.5], ["O", "2c", 0.25, 0.25, 0.6202], ["O", "8i", 0.25, 0.5523, 0.3638], ["Cl", "2c", 0.25, 0.25, 0.0571]]}}, "values": {"formation_energy_eV_per_atom": -2.127, "energy_above_hull_meV_per_atom": 10, "cohesive_energy_eV_per_atom": 4.97, "band_gap_eV": 3.75, "gap_is_direct": false, "least_direct_gap_eV": 3.77, "density_g_per_cm3": 3.53, "volume_Å3_per_atom": 19.3, "magnetic_order": "none", "dimensions_of_bonding": 3, "is_polar": false, "nearest_neighbours_Å": {"As–O": 1.68, "Nb–O": 1.71, "Nb–Cl": 2.68, "Rb–O": 3.14}, "neighbours": {"Rb": "4 O at 3.14 Å and 4 Cl at 3.37 Å", "Nb": "5 O (1 at 1.71 and 4 at 2.04 Å) and 1 Cl at 2.68 Å [NbO₅Cl octahedron, uneven bonds, angles 82 to 98°]", "As": "4 O at 1.68 Å [AsO₄ tetrahedron, angles 103 to 113°]", "O1": "1 Nb at 1.71 Å", "O2": "1 As at 1.68 Å, 1 Nb at 2.04 Å (As–O–Nb 134°) and 1 Rb at 3.14 Å", "Cl": "1 Nb at 2.68 Å and 4 Rb at 3.37 Å"}, "lowest_mixture_of_other_formulas": [{"formula": "NbO(AsO4)", "space_group": "P4/n", "share_of_atoms": 0.778, "formation_energy_eV_per_atom": -2.112, "structure_is_from": "OQMD"}, {"formula": "RbCl", "space_group": "Fm-3m", "share_of_atoms": 0.222, "formation_energy_eV_per_atom": -2.225, "structure_is_from": "the Materials Project"}], "energy_above_that_mixture_meV_per_atom": 10}, "notes_on_the_results": {"notes": ["Through its 5 O and 1 Cl, Nb shares corners with 4 As. Through its 4 O, As shares corners with 4 Nb. That count leaves out Rb.", "The formation energy is relative to bcc Rb, bcc Nb, black As (not its usual form), O₂ molecules and Cl₂ molecules.", "The relaxed crystal is itself among the listed phases, one from the Materials Project, and the Materials Project or the COD lists a sample in its space group.", "No moments survive from a start with parallel spins.", "The band gap is indirect, from a point near k = (0.2, 0.2, 0) to M. The least direct gap lies at M. Here k is in the reciprocal axes of the conventional cell."]}, "run_times": {"relaxation_and_ground_state": ["r²SCAN single point, 2 runs (18 atoms): 18 s (36 k-points, spin-polarised) and 19 s (108 k-points) on 4 vCPUs (AMD EPYC).", "r²SCAN relaxation (18 atoms, 36 k-points, 5 steps): 19 s on 4 vCPUs (AMD EPYC).", "r²SCAN single point with band energies (18 atoms, 36 k-points, bands at 43 k-points): 9 s on 16 vCPUs (AMD EPYC).", "r²SCAN single point with band energies, 2 runs (18 atoms, 36 k-points): 11 s (bands at 9 k-points) and 20 s (bands at 31 k-points) on 4 vCPUs (AMD EPYC).", "Together these used 8.2 vCPU-minutes."]}}